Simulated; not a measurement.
{"material": "amorphous In₈₈Si₆Sn₆ oxide", "nominal_atomic_percent": {"In": 34.38, "O": 60.94, "Si": 2.34, "Sn": 2.34}, "how_its_cells_were_made": "The learned potential PET-MAD-S 1.6 cooled 6 melts of about 99 atoms (starting temperature 2900 to 3600 K) at 74 to 190 K/ps, with its pressure corrected to DFT's, to 45% of their starting temperature, and then to 300 K in a few ps. VASP, in r²SCAN+rVV10 without spin, then relaxed each glass's atoms and volume at 0 K. Springs kept the hot anions from pairing. So fast a quench leaves more disorder than a real glass has, and the composition may really crystallise or unmix.", "cell": "Number 4 of 6. One cell's values scatter about the glass's.", "atoms_in_the_cell": {"In": 34, "O": 59, "Si": 2, "Sn": 2}, "structure": {"method": "A learned potential's quench, last relaxed in r²SCAN+rVV10 by our DFT code.", "cubic_cell_side_angstrom": 10.841, "positions_angstrom": {"In": [[4.53, 7.78, 3.35], [10.58, 1.58, 4.65], [8.35, 0.86, 7.04], [2.92, 2.14, 5.95], [0.78, 7.2, 2.35], [10.57, 10.31, 1.74], [8.5, 3.97, 5.32], [5.85, 2.96, 7.94], [5.21, 3.86, 4.63], [0.42, 0.49, 9.71], [7.47, 1.38, 2.71], [1.88, 2.62, 2.4], [8.07, 9.48, 4.55], [2.1, 10.16, 4.03], [8.73, 2.31, 10.45], [0.04, 3.58, 7.67], [4.38, 3.27, 0.42], [0.75, 4.08, 10.51], [6.76, 5.79, 2.33], [8.43, 5.44, 8.57], [5.46, 10.7, 5.93], [8.41, 8.88, 8.36], [10.12, 6.97, 5.73], [0.78, 7.26, 9.14], [6.09, 0.34, 10.02], [5.54, 6.37, 9.45], [4.68, 0.55, 2.74], [1.88, 5.06, 4.61], [7.45, 9.18, 1.25], [3.06, 4.99, 7.75], [6.34, 6.73, 6.03], [3.02, 8.99, 0.05], [3.38, 5.99, 0.86], [0.43, 10.01, 6.77]], "O": [[4.71, 6.59, 7.48], [0.52, 9.03, 3.19], [1.64, 7.22, 0.38], [9.59, 0.49, 0.16], [0.39, 3.59, 3.7], [2.6, 8.0, 8.7], [3.78, 0.54, 4.7], [9.58, 2.48, 6.44], [9.59, 5.19, 6.76], [3.48, 1.67, 1.47], [0.97, 2.41, 9.19], [7.58, 1.51, 8.92], [4.03, 10.54, 9.84], [6.4, 10.63, 4.04], [3.88, 4.95, 9.71], [7.71, 6.22, 0.47], [8.87, 2.44, 3.83], [3.12, 3.43, 4.09], [1.21, 9.99, 0.24], [1.12, 5.23, 8.8], [7.31, 9.85, 6.76], [5.28, 2.22, 9.83], [4.25, 9.73, 7.4], [1.64, 3.76, 6.43], [5.49, 5.9, 4.11], [2.36, 6.31, 6.24], [5.14, 4.93, 1.38], [3.91, 1.35, 7.66], [2.36, 4.15, 0.99], [9.82, 10.58, 8.25], [9.59, 3.93, 9.44], [8.01, 3.05, 1.37], [10.78, 2.83, 1.13], [4.88, 8.31, 5.35], [9.62, 10.63, 5.43], [8.19, 7.54, 5.2], [5.75, 2.44, 3.24], [0.22, 6.23, 4.12], [9.44, 8.13, 1.27], [4.61, 7.58, 0.11], [6.51, 1.71, 6.35], [6.63, 4.59, 9.04], [10.41, 8.09, 7.44], [7.22, 9.39, 10.02], [2.8, 6.54, 2.92], [8.64, 10.37, 2.65], [1.29, 0.84, 5.75], [6.75, 4.59, 6.1], [0.91, 0.83, 3.0], [1.91, 8.94, 5.73], [6.28, 0.22, 1.27], [1.84, 10.59, 8.31], [8.41, 5.06, 3.45], [9.63, 6.93, 9.75], [4.33, 3.7, 6.61], [6.5, 7.91, 2.56], [3.57, 9.49, 2.47], [7.29, 7.12, 8.06], [10.27, 5.61, 1.21]], "Si": [[3.44, 10.81, 8.34], [9.23, 6.72, 0.5]], "Sn": [[9.63, 3.87, 2.39], [3.36, 7.99, 6.78]]}}, "density": {"method": "The volume that VASP's r²SCAN+rVV10 gave after the learned potential's quench.", "known_error": "It was 4% from the measured density (root mean square) in 45 oxide glasses and dense films.", "g_per_cm3": 6.7}, "thermal_conductivity": {"method": "Calculated by the harmonic theory of Allen and Feldman, in r²SCAN+rVV10 without spin, by our plane-wave PAW DFT code. That relaxed the cell's atoms again at its volume, to 0.003 eV/Å, and found its force constants by perturbation theory, at 500 eV and Γ. They were interpolated to 4×4×4 wavevectors, with the long-ranged forces of the Born charges. A mode's diffusivity sums its couplings to the others by the heat flux, and we gave that sum's delta function a Gaussian's standard deviation of 1.1 meV, which is four spacings of the lower half of the modes. The modes have Bose–Einstein statistics, and the structure is frozen at every temperature. Anharmonicity, the long free paths of sound waves, any electrons' heat and a film's interfaces are left out.", "known_error": "It usually reads low, and it failed its check on films. For about 55 bulk oxide glasses at room temperature, it gave a median 0.8 of the measured value, and 0.65 to 1.1 for eight in ten. About a quarter of those were measured as diffusivities, which we multiplied by our own heat capacities. For 19 oxide and nitride films the median was 0.8 too, but that range was 0.5 to 1.6, and it predicted the changes between one laboratory's films no better than assuming none. In–Zn and In–Ga–Zn oxides read 0.45 to 0.75, and no oxide of Hf or Zr could be checked. Other temperatures are nearly unchecked, and the cold values can be much lower still, as Si₃N₄'s was at 100 K.", "at_300_k_w_per_m_k": 0.772, "along_x_y_and_z_at_300_k_w_per_m_k": [0.802, 0.765, 0.748], "by_temperature_w_per_m_k": {"100 K": 0.434, "150 K": 0.57, "200 K": 0.664, "250 K": 0.728, "300 K": 0.772, "400 K": 0.824, "500 K": 0.852, "600 K": 0.869}}, "dielectric_response": {"method": "Perturbation theory in r²SCAN+rVV10 by our DFT code, on a shifted 2×2×2 mesh, with the ions' part from the harmonic modes at Γ. One soft mode can dominate that part in a cell.", "known_error": "These weren't themselves checked against measurements. In 356 oxide cells both constants were a median 2% above those of a method in VASP, whose static constant erred by about 25% against measured oxides. That one was 1.6 to 1.8 times too high for five of nine films with much La or Zr, and only 0.4 to 0.6 of the four highest measured constants, those of Nb₂O₅, SrTa₂O₆, LaLuO₃ and a bismuth borate.", "electronic_dielectric_constant": 4.39, "static_dielectric_constant": 18.5, "mean_born_charges_e": {"In": 3.27, "O": -2.13, "Si": 3.23, "Sn": 4.0}}, "notes_on_the_results": {"remarks": ["1 of the 6 melts showed Bragg peaks at first, and ended amorphous only when cooled again, faster."]}, "run_times": ["r²SCAN+rVV10 relaxation, perturbation theory with a field and Allen–Feldman sums in our DFT code (97 atoms): 623 s on 16 vCPUs (AMD EPYC)."]}